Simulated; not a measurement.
{"formula": "SrTeO3", "space_group": "Pnma", "property": "refractive index and optical absorption", "method": {"name": "r²SCAN by independent particles, moved to HSE06's gap, without excitons, local fields, phonons or spin–orbit coupling", "program": "dft", "known_error": "In our tests on 54 crystals with direct gaps over 1.2 eV, it missed the refractive index measured below the gap by 3% on average, while Abbe numbers were about a quarter too high, and absorption near the edge was often only half the measured."}, "notes": ["Local fields, which are strong in a molecule or a molecular ion, would lower the index most along its bonds, and can halve the birefringence. If p, d or f levels of Te form a band edge, spin–orbit coupling mixes them, which can brighten a weak or forbidden transition, though not one that parity forbids, and can shrink the spread between polarisations.", "Coordinates of k are in the reciprocal axes of the conventional cell.", "The remaining notes are on the crystal's structure and ground state.", "The gap in r²SCAN is typically 20 to 30% too narrow, by our tests."], "caution": "The crystal's structure or ground state is in some doubt; see the notes after the results.", "values": {"refractive_index_at_long_wavelengths": 1.89, "electronic_permittivity": 3.58, "refractive_index_at_589_nm": 1.93, "refractive_index_at_589_nm_by_polarisation": {"along a": 1.84, "along b": 1.97, "along c": 1.99}, "birefringence_at_long_wavelengths": 0.129, "birefringence_at_589_nm": 0.142, "abbe_number": 29, "onset_of_direct_absorption_at_1_per_μm_eV": 4.94, "onset_above_band_gap_eV": 0.2, "onset_of_direct_absorption_at_10_per_μm_eV": 5.28, "direct_absorption_at_589_nm_per_μm": 0, "efficiency_of_an_ideal_solar_cell_0.5_μm_thick_by_direct_absorption_percent": 0.0}, "structure": {"cell": {"a": 6.694, "b": 8.667, "c": 5.964}, "sites": [["Sr", "4a", 0, 0, 0], ["Te", "4c", 0.006, 0.25, 0.4866], ["O", "4c", 0.0823, 0.25, 0.7888], ["O", "8d", 0.1636, 0.089, 0.3694]], "relaxed_in": "r²SCAN", "starting_structure": "a calculated one from the Open Quantum Materials Database"}, "ground_state": {"method": "r²SCAN", "program": "dft", "energy_above_hull_meV_per_atom": 24, "magnetic_order": "none"}, "notes_on_the_results": {"notes": ["Every transition is moved up by 0.80 eV, which makes the least direct gap 4.77 eV, as in HSE06. The band gap in HSE06 is 4.74 eV, and without phonons nothing is absorbed between the two.", "The transition across r²SCAN's least direct gap, at a point near k = (0, 0.25, 0), is forbidden or nearly so: its Kane energy 2|p|²/m is under 0.01 eV. The first transition at that point whose mean Kane energy is 1 eV or more lies 0.82 eV higher.", "Some polarisation reaches 1 per μm at 4.91 eV, and at 5.14 eV all of them do, a spread of 0.23 eV. By axis, it is first reached at 5.14 eV along a, 5.01 eV along b and 4.91 eV along c.", "Up to 12 eV, the mean ε₂, smoothed by 0.1 eV, has peaks of 3.9 at 6.3 eV, 3.8 at 7.2 eV and 4.2 at 10.2 eV.", "The onsets share the error of HSE06's gap. In our tests on crystals other than halides to which it gave 4 to 6 eV, HSE06 missed 14 measured band gaps by 0.4 eV on average, nearly always too narrow, and 28 edges of absorption by as much, either way.", "The remaining notes are on the crystal's structure and ground state.", "The crystal lies 24 meV per atom above another structure of this formula, one from the Materials Project in space group P2_1/c."]}, "run_times": {"this_property": ["HSE06 single point with band energies (20 atoms, 24 k-points, bands at 4 k-points): 18 s on 16 vCPUs (AMD EPYC).", "r²SCAN single point with independent-particle optics (20 atoms, 72 k-points, 36-point k-mesh for the optics, 178 bands, k·p interpolation between the k-points): 87 s on 4 vCPUs (AMD EPYC).", "r²SCAN single point with independent-particle optics (20 atoms, 72 k-points, 1 k-point for the optics, 58 empty bands): 27 s on 4 vCPUs (AMD EPYC).", "Together these used 12 vCPU-minutes."]}}